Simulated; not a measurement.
{"formula": "Ca4RhPd2", "space_group": "R-3m", "property": "electric field gradients and quadrupole couplings", "method": {"name": "r²SCAN", "program": "our DFT code", "known_error": "In our tests on 74 crystals, 83 quadrupole couplings of various elements lay typically 10% from the measured ones, and within 25% four times in five, though small ones can be far off."}, "notes": ["The gradients are for atoms at rest. Vzz is the tensor's principal value of largest size. A coupling is the size of eQVzz/h, for the isotope's tabulated quadrupole moment Q (Stone, IAEA, INDC(NDS)-0833, 2021). A site's number counts its element's sites in the structure's order.", "The gradient at Pd is what is left of large parts that cancel. In our repeats of gradients over 0.3 × 10²¹ V/m² that passed our other checks, our DFT code's and VASP's sizes differed by over a quarter at 3 of 36 sites of Pd and 12 of 55 of Pt."], "caution": "Some of these results are doubtful; see the notes after them.", "structure": {"cell": {"a": 4.93, "c": 24.09}, "sites": [["Ca", "6c", 0, 0, 0.1225], ["Ca", "6c", 0, 0, 0.3731], ["Rh", "3a", 0, 0, 0], ["Pd", "6c", 0, 0, 0.2519]], "relaxed_in": "r²SCAN", "starting_structure": "a calculated one from the Alexandria database"}, "values": {"sites": {"Ca1": {"Vzz_1e21_V_per_m2": -1.95, "asymmetry": 0.0, "Vzz_axis": "along c (along its bonds to Pd and Rh)", "isotope": "43Ca", "quadrupole_coupling_size_MHz": 1.92, "highest_NQR_line_MHz": 0.412}, "Ca2": {"Vzz_1e21_V_per_m2": 2.05, "asymmetry": 0.0, "Vzz_axis": "along c (towards a neighbouring Pd)", "isotope": "43Ca", "quadrupole_coupling_size_MHz": 2.02, "highest_NQR_line_MHz": 0.433}, "Rh": {"Vzz_1e21_V_per_m2": 0.63, "asymmetry": 0.0}, "Pd": {"Vzz_1e21_V_per_m2": 0.12, "asymmetry": 0.0, "isotope": "105Pd", "quadrupole_coupling_size_MHz": 1.88, "highest_NQR_line_MHz": 0.563}}}, "ground_state": {"method": "r²SCAN", "program": "our DFT code", "energy_above_hull_meV_per_atom": 56, "magnetic_order": "none"}, "notes_on_the_results": {"notes": ["At Rh and Pd, a coarser mesh of k-points may change the gradient by up to a quarter, or by 0.04 × 10²¹ V/m² where it is small."]}, "run_times": {"this_property": ["Our DFT code, r²SCAN single point with electric field gradients (7 atoms, 2,704 k-points): 14 s on 16 vCPUs (AMD EPYC).", "Our DFT code, r²SCAN single point with electric field gradients (7 atoms, 1,323 k-points): 20 s on 4 vCPUs (AMD EPYC).", "Together these used 5.1 vCPU-minutes."]}}